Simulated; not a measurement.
{"material": "amorphous SiO₂/largely crystalline HfO₂ with an oxide layer of 75% Po and 25% Ta", "family": "dipole layers between amorphous silica and largely crystalline hafnia", "design": {"dopant": "Po", "codopant": "Ta", "share": 25}, "added_cations_1e14_per_cm2": {"Po": 5.44, "Ta": 1.81}, "method": "Learned potentials made this structure. NEP89 quenched the two films, and PET-MAD relaxed them, and then, with every mass set to 25 u, melted the middle of the stack at 5000 K, held it at 3200 K for 4.5 ps, cooled it to 1400 K in 9 ps and then to 100 K, and relaxed it. r²SCAN at 500 eV (PAW, Γ point, dipole correction) then relaxed it for up to 12 steps, towards 0.12 eV/Å. Atoms tagged 0 stayed where the potentials put them, and those tagged 2 moved as one body. The undoped stacks' and crystalline oxides' values were calculated beforehand in the DFT code, with the same PAW files. A threshold shift is the vacuum step of a blank, which is the same stack with a layer of HfO₂, less this stack's.", "check_against_measurements": "This method missed its check: for six elements, differences between mean shifts were 0.32 V off, where 0.25 was allowed and predicting no change gives 0.44. That supports a large change's direction, and not its size. The other quantities are unchecked. No measured shift was compared for Po.", "limits": "There is no silicon channel, gate metal or fixed charge, and the layer was put at the interface by hand. The potentials have no explicit long-range electrostatics. PET-MAD's energies favour large dipoles more than r²SCAN's do, so it probably exaggerates differences between layers. The slab's free faces can set its gap. The melt's height is fixed by an assumed volume for each oxide, which the added thickness mostly repeats.", "note": "This is one small glass. Its step scatters from glass to glass by 0.6 to 1.2 V, depending on the layer, so only the mean of many is a prediction. A state's shares are as the DFT code divides it among the atoms, and another division would give other shares.", "zero_of_the_shifts": "The blank only adds HfO₂ to HfO₂, which should shift nothing, yet its vacuum step lies 0.26 ± 0.05 V from that of the stack with no layer, for an unknown cause. So the zero of these shifts is unsure by about that much, and those from the blank were mostly more negative than the measured ones.", "threshold_shift_of_all_cells_V": {"mean": -0.857, "standard_error": 0.063, "cells": 126, "mean_from_the_stack_with_no_layer": -0.587}, "r2SCAN": {"vacuum_step_hafnia_less_silica_eV": -0.974, "slab_gap_eV": 3.078, "highest_filled_state_shares": {"O": 0.95, "Si": 0.0, "Hf": 0.04, "Po": 0.0, "Ta": 0.0}, "lowest_empty_state_shares": {"O": 0.49, "Si": 0.03, "Hf": 0.02, "Po": 0.46, "Ta": 0.0}, "threshold_shift_V": -0.171, "largest_force_left_eV_per_angstrom": 0.485, "dopants": {"Po": {"effective_coordination_number": 4.38, "oxygen_bond_angstrom": 2.147, "share_of_its_oxygens_on_Si": 0.33, "share_of_its_oxygens_on_Hf": 0.5}, "Ta": {"effective_coordination_number": 5.48, "oxygen_bond_angstrom": 1.963, "share_of_its_oxygens_on_Si": 0.25, "share_of_its_oxygens_on_Hf": 0.67}}, "Si_O_Si_bridges": 42, "oxygens_on_one_Si": 12, "O_O_bonds": 0}, "structure_from_the_learned_potentials": {"cell_angstrom": [10.5, 10.5, 30.0], "elements": "O O O O O O O O O Si O O Si Si O Si Si Si O O O O O O O Si O O O O O Si O O O O O O O O O O Si Si Si O Si O O O Si O O O Si Si O O Si Si Si O Si O Si Si O O Si O Si Si O Hf O O Hf Hf Hf O O Hf Hf O O O O Hf O O O O Hf Hf Hf Hf Hf O O O O Hf Hf O O O Hf O Hf O O O Hf Hf O O Hf O O Hf O Hf O O O Hf Hf O O O O O O Hf O O O O O O O O O O O O Po O O O O O O Po Ta Po O Po O O O Ta O O Po O O Po O", "tags": "0110111011010100010100100010011100100001110011011111110100010000010011112111221212211112112211111122211222221222112122222212122111112212221211111111111111111111111111111", "positions_angstrom": [[2.528, 2.356, 8.001], [3.088, 8.102, 11.135], [9.071, 0.294, 10.786], [9.384, 2.866, 5.728], [2.291, 1.474, 12.533], [1.445, 2.284, 10.305], [0.415, 5.498, 20.748], [5.701, 1.542, 8.386], [4.134, 2.086, 10.578], [1.754, 7.966, 10.181], [9.777, 0.232, 5.998], [0.961, 6.963, 11.254], [1.121, 2.605, 8.775], [8.819, 2.119, 17.344], [4.651, 5.591, 5.458], [5.046, 5.304, 8.612], [5.757, 1.38, 6.773], [9.77, 9.555, 10.021], [10.267, 6.33, 7.813], [8.589, 1.662, 12.987], [6.161, 8.542, 8.116], [0.676, 4.146, 8.618], [5.435, 8.043, 12.636], [8.3, 8.687, 6.446], [2.06, 7.514, 8.599], [2.782, 2.344, 6.382], [4.012, 10.168, 12.378], [6.246, 7.569, 5.673], [6.214, 5.723, 7.581], [9.197, 8.169, 10.625], [0.908, 9.368, 10.16], [8.507, 6.714, 10.736], [2.756, 3.814, 5.694], [6.211, 10.37, 6.299], [6.826, 1.87, 10.791], [10.495, 1.789, 7.933], [9.468, 9.701, 8.452], [2.093, 6.323, 6.289], [4.251, 1.66, 6.16], [5.312, 9.085, 10.294], [4.92, 4.266, 14.17], [7.08, 6.974, 10.067], [6.706, 8.83, 6.619], [8.045, 3.649, 6.314], [4.449, 8.851, 11.612], [10.114, 7.08, 13.934], [3.29, 5.213, 6.277], [7.8, 8.272, 13.916], [2.785, 3.952, 12.027], [4.706, 6.652, 9.436], [2.815, 0.175, 13.339], [5.562, 3.989, 9.464], [6.991, 10.183, 12.304], [8.298, 6.252, 12.262], [1.117, 7.121, 7.328], [7.861, 0.943, 11.714], [1.428, 1.684, 5.733], [7.371, 4.934, 5.486], [9.78, 4.975, 8.58], [2.72, 2.512, 11.322], [6.162, 5.963, 5.975], [6.855, 2.518, 6.338], [9.676, 9.382, 6.881], [8.59, 4.231, 7.754], [10.389, 1.69, 6.302], [5.853, 7.805, 9.475], [3.717, 4.89, 7.807], [0.492, 8.458, 6.636], [6.505, 9.072, 13.366], [9.222, 5.459, 10.008], [5.559, 2.366, 9.816], [8.49, 6.796, 13.768], [3.605, 9.083, 24.542], [2.311, 6.543, 16.804], [2.18, 5.407, 18.589], [3.423, 0.163, 20.835], [1.856, 2.682, 24.112], [1.856, 7.931, 24.109], [1.798, 1.591, 16.979], [7.107, 6.642, 24.478], [7.843, 5.837, 14.873], [3.605, 5.267, 23.011], [5.356, 7.93, 24.11], [7.11, 8.224, 20.385], [7.019, 2.867, 20.562], [5.84, 4.923, 16.711], [6.896, 5.405, 20.794], [0.109, 0.017, 23.011], [10.492, 0.419, 20.912], [0.87, 2.038, 15.011], [0.103, 3.832, 24.535], [5.354, 9.397, 22.722], [1.718, 1.427, 20.441], [5.372, 1.689, 20.484], [5.528, 6.969, 20.392], [0.293, 4.222, 19.025], [3.642, 4.091, 19.323], [7.664, 3.284, 17.346], [0.106, 6.643, 24.478], [3.607, 1.392, 24.484], [1.856, 4.146, 22.72], [7.176, 9.762, 19.031], [3.642, 9.552, 19.11], [8.858, 9.401, 22.718], [1.858, 1.42, 22.53], [8.859, 6.672, 22.524], [8.856, 2.68, 24.105], [0.107, 9.084, 24.536], [8.901, 1.921, 20.527], [7.103, 3.831, 24.531], [5.352, 1.418, 22.524], [7.107, 1.391, 24.475], [0.522, 9.006, 17.907], [2.002, 6.842, 20.32], [5.356, 6.669, 22.526], [8.579, 1.509, 15.842], [5.354, 2.681, 24.105], [8.855, 4.149, 22.717], [8.861, 1.421, 22.522], [0.105, 5.266, 23.01], [1.858, 6.668, 22.526], [7.106, 0.015, 23.009], [7.485, 6.122, 18.331], [3.606, 3.834, 24.537], [8.968, 8.693, 18.384], [7.105, 5.266, 23.009], [3.606, 0.016, 23.015], [0.423, 8.136, 19.971], [3.595, 2.693, 20.75], [5.716, 9.711, 14.598], [3.488, 5.402, 20.891], [1.701, 0.078, 18.789], [1.859, 9.395, 22.718], [8.857, 7.933, 24.106], [7.285, 0.369, 20.825], [3.606, 6.641, 24.482], [0.106, 1.392, 24.481], [5.353, 4.148, 22.715], [5.348, 0.17, 19.233], [7.106, 9.082, 24.535], [0.341, 0.06, 16.584], [8.821, 3.917, 19.439], [0.241, 2.863, 20.583], [8.525, 1.082, 18.603], [2.362, 8.004, 18.41], [5.138, 5.526, 18.974], [1.475, 7.373, 13.27], [6.492, 10.128, 17.058], [3.731, 8.012, 20.544], [1.581, 9.544, 13.423], [10.349, 2.684, 17.537], [5.448, 8.2, 18.528], [2.136, 5.556, 14.913], [9.95, 0.703, 14.572], [6.884, 4.314, 19.071], [2.946, 3.702, 14.344], [2.026, 2.754, 18.767], [9.128, 6.983, 19.73], [5.328, 3.049, 18.836], [1.018, 7.893, 16.289], [3.383, 0.592, 14.778], [5.117, 0.35, 16.012], [5.617, 2.082, 15.789], [10.224, 6.042, 18.218], [6.127, 7.02, 16.841], [2.87, 3.199, 16.41], [3.622, 0.234, 17.249], [6.682, 3.837, 15.225], [4.115, 7.1, 16.368]]}, "structure_after_r2SCAN": {"cell_angstrom": [10.5, 10.5, 30.0], "elements": "O O O O O O O O O Si O O Si Si O Si Si Si O O O O O O O Si O O O O O Si O O O O O O O O O O Si Si Si O Si O O O Si O O O Si Si O O Si Si Si O Si O Si Si O O Si O Si Si O Hf O O Hf Hf Hf O O Hf Hf O O O O Hf O O O O Hf Hf Hf Hf Hf O O O O Hf Hf O O O Hf O Hf O O O Hf Hf O O Hf O O Hf O Hf O O O Hf Hf O O O O O O Hf O O O O O O O O O O O O Po O O O O O O Po Ta Po O Po O O O Ta O O Po O O Po O", "tags": "0110111011010100010100100010011100100001110011011111110100010000010011112111221212211112112211111122211222221222112122222212122111112212221211111111111111111111111111111", "positions_angstrom": [[2.528, 2.356, 8.001], [3.051, 8.175, 11.118], [9.017, 0.242, 10.771], [9.384, 2.866, 5.728], [2.614, 1.893, 12.561], [1.472, 2.236, 10.296], [0.494, 5.778, 20.338], [5.701, 1.542, 8.386], [4.193, 2.067, 10.473], [1.723, 7.928, 10.196], [9.777, 0.232, 5.998], [0.966, 6.942, 11.289], [1.121, 2.605, 8.775], [8.961, 2.352, 16.966], [4.651, 5.591, 5.458], [5.046, 5.304, 8.612], [5.757, 1.38, 6.773], [9.746, 9.518, 10.017], [10.267, 6.33, 7.813], [8.682, 1.862, 12.771], [6.161, 8.542, 8.116], [0.676, 4.146, 8.618], [5.392, 8.18, 12.582], [8.3, 8.687, 6.446], [2.06, 7.514, 8.599], [2.782, 2.344, 6.382], [3.895, 10.255, 12.388], [6.246, 7.569, 5.673], [6.214, 5.723, 7.581], [9.17, 8.142, 10.632], [0.869, 9.336, 10.168], [8.446, 6.704, 10.71], [2.756, 3.814, 5.694], [6.211, 10.37, 6.299], [6.886, 1.975, 10.701], [10.495, 1.789, 7.933], [9.468, 9.701, 8.452], [2.093, 6.323, 6.289], [4.251, 1.66, 6.16], [5.257, 9.15, 10.264], [5.006, 4.636, 13.808], [7.021, 7.009, 10.068], [6.706, 8.83, 6.619], [8.045, 3.649, 6.314], [4.368, 8.963, 11.582], [9.983, 7.136, 13.902], [3.29, 5.213, 6.277], [7.776, 8.443, 13.764], [2.917, 4.192, 11.561], [4.673, 6.663, 9.418], [2.734, 0.451, 13.288], [5.601, 4.022, 9.455], [6.887, 10.436, 12.36], [8.202, 6.256, 12.235], [1.117, 7.121, 7.328], [7.867, 1.047, 11.636], [1.428, 1.684, 5.733], [7.371, 4.934, 5.486], [9.78, 4.975, 8.58], [2.83, 2.666, 11.13], [6.162, 5.963, 5.975], [6.855, 2.518, 6.338], [9.676, 9.382, 6.881], [8.59, 4.231, 7.754], [10.389, 1.69, 6.302], [5.794, 7.838, 9.476], [3.717, 4.89, 7.807], [0.492, 8.458, 6.636], [6.435, 9.214, 13.314], [9.18, 5.455, 9.993], [5.608, 2.409, 9.759], [8.384, 6.936, 13.683], [3.732, 9.361, 24.142], [2.037, 6.743, 16.542], [2.29, 5.614, 18.296], [3.521, 0.46, 20.46], [1.983, 2.961, 23.712], [1.984, 8.21, 23.709], [1.935, 1.834, 16.462], [7.235, 6.92, 24.078], [7.669, 6.044, 14.794], [3.732, 5.546, 22.611], [5.483, 8.209, 23.71], [7.254, 8.402, 19.916], [7.189, 3.122, 20.152], [5.834, 4.889, 16.431], [6.943, 5.675, 20.355], [0.237, 0.296, 22.611], [10.623, 0.701, 20.504], [0.853, 2.235, 14.562], [0.231, 4.111, 24.135], [5.482, 9.676, 22.322], [1.852, 1.682, 20.032], [5.509, 1.978, 20.109], [5.586, 7.267, 20.033], [0.46, 4.446, 18.608], [3.772, 4.338, 18.939], [7.791, 3.494, 16.984], [0.234, 6.922, 24.078], [3.734, 1.671, 24.084], [1.984, 4.425, 22.32], [7.358, 10.061, 18.697], [3.738, 9.805, 18.787], [8.985, 9.68, 22.318], [1.985, 1.698, 22.13], [8.986, 6.951, 22.124], [8.983, 2.959, 23.704], [0.234, 9.363, 24.136], [9.069, 2.202, 20.166], [7.23, 4.109, 24.131], [5.48, 1.697, 22.124], [7.234, 1.67, 24.075], [0.583, 9.321, 17.578], [2.068, 7.108, 19.966], [5.483, 6.948, 22.126], [8.645, 1.723, 15.511], [5.481, 2.96, 23.705], [8.982, 4.428, 22.317], [8.989, 1.7, 22.122], [0.233, 5.545, 22.61], [1.986, 6.947, 22.126], [7.233, 0.293, 22.609], [7.674, 6.287, 17.871], [3.733, 4.112, 24.137], [9.069, 8.949, 17.984], [7.232, 5.545, 22.609], [3.733, 0.294, 22.615], [0.483, 8.383, 19.624], [3.719, 2.981, 20.366], [5.6, 9.698, 14.599], [3.706, 5.716, 20.465], [1.808, 0.288, 18.43], [1.986, 9.674, 22.318], [8.984, 8.212, 23.706], [7.49, 0.631, 20.441], [3.733, 6.92, 24.081], [0.234, 1.67, 24.081], [5.481, 4.426, 22.315], [5.492, 0.331, 19.05], [7.234, 9.361, 24.135], [0.419, 0.359, 16.277], [8.984, 4.247, 19.052], [0.408, 3.15, 20.171], [8.744, 1.343, 18.257], [2.394, 8.237, 18.006], [5.241, 5.937, 18.449], [1.292, 7.636, 13.31], [6.653, 10.669, 16.827], [3.777, 8.303, 20.214], [1.403, 10.041, 13.264], [10.471, 2.984, 17.115], [5.402, 8.517, 18.136], [1.946, 5.973, 14.457], [9.978, 0.836, 14.255], [7.079, 4.575, 18.636], [3.031, 4.141, 13.869], [2.199, 2.999, 18.325], [9.213, 7.193, 19.296], [5.463, 3.341, 18.492], [1.043, 8.28, 15.817], [3.23, 0.768, 14.79], [5.2, 0.632, 15.803], [5.587, 2.276, 15.144], [10.517, 6.343, 17.705], [5.853, 7.004, 16.636], [2.839, 3.532, 15.861], [3.826, 0.723, 17.118], [6.739, 4.04, 14.863], [3.908, 6.937, 16.056]]}, "run_times": ["melt and quench of 2 cells with the learned potential PET-MAD, 64 runs (169 atoms): 2,143 to 4,948 s each on 4 vCPUs (AMD EPYC, Intel Xeon).", "r²SCAN relaxation, 128 runs (169 atoms): 543 to 2,041 s each on 16 vCPUs (AMD EPYC, Intel Xeon).", "HSE06 single point, 4 runs (169 atoms): 779 to 1,603 s each on 16 vCPUs (AMD EPYC)."]}